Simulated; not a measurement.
{"formula": "Pd4Pt7Sb", "space_group": "C2/m", "property": "magnetic ground state among collinear orders", "method": {"name": "r²SCAN", "program": "dft", "known_error": "On metals with no moment on V to Ni or in an f shell in our tests, it told rightly whether a magnet has a net moment or is an antiferromagnet in 4 of 7, gave moments to 7 of 18 that have no magnetic order, and made weak magnets' moments several times too large. Its competing phases and elements may have used any of our builds. Put on one zero, their energies agreed within 0.13 meV per atom in nine of ten, but about one magnetic run in fifty ended in another state."}, "notes": ["The moments are spins alone, and a site's is that within a sphere whose radius is about 0.4 of its atom's shortest bond.", "A label such as Pd1 counts that element's sites, in the structure's order.", "The values with spin–orbit coupling rest on a further run, with no atom moved and the spins started along c. All the others leave it out."], "caution": "Some of these results are doubtful; see the notes after them.", "structure": {"cell": {"a": 8.843, "b": 3.988, "c": 11.159, "beta": 108.9}, "sites": [["Pd", "4i", 0.3281, 0, 0.3296], ["Pd", "4i", 0.3307, 0, 0.0837], ["Pt", "2a", 0, 0, 0], ["Pt", "4i", 0.0041, 0, 0.7521], ["Pt", "4i", 0.3366, 0, 0.586], ["Pt", "4i", 0.3402, 0, 0.8385], ["Sb", "2c", 0, 0, 0.5]], "relaxed_in": "r²SCAN", "starting_structure": "a calculated one from the Alexandria database"}, "values": {"magnetic_order": "antiferromagnetic", "kind_of_order_is_decided_in_this_method": false, "net_moment_μB_per_formula_unit": 0.0, "site_moments_μB": {"Pd1": [0.05, -0.05], "Pd2": [0.2, -0.2], "Pt1": [0.26, -0.26], "Pt2": [0.13, -0.13], "Pt4": [0.24, -0.24]}, "with_spin_orbit": {"sizes_of_spin_moments_μB": {"Pd": 0.0, "Pt": 0.0}}, "without_it_on_the_same_k_points": {"sizes_of_spin_moments_μB": {"Pd": {"from": 0.06, "to": 0.22}, "Pt": {"from": 0.03, "to": 0.29}}}, "list_of_orders": [{"order": "the ground state's order (spins opposed in none of the Pt4–Pt4 pairs at 7.43 Å and 1/3 at 7.45 Å)", "energy_meV_per_magnetic_atom": -0.8}, {"order": "parallel spins", "energy_meV_per_magnetic_atom": 0}, {"order": "no moments", "energy_meV_per_magnetic_atom": 0.6}]}, "ground_state": {"method": "r²SCAN", "program": "dft", "energy_above_hull_meV_per_atom": 47}, "notes_on_the_results": {"notes": ["By their coarse meshes of k-points, the list's energies can be several meV off.", "The magnetic order is undecided, since the lowest states are too close to rank with confidence. One of them has a net moment of 1.5 μB per formula unit, and the values are for another. Spins are parallel out to 5.57 Å, and opposed in all of the Pt2–Pt2 pairs at 5.60 Å and in none of the Pd2–Pt2 pairs at 5.62 Å. DFT often gives a metal weak moments that the real one lacks, so this one's may not be real.", "This is the lowest state found from 27 collinear starts. The list's distances and energies, per magnetic atom, are from rougher runs with fewer k-points, on the structure relaxed from parallel spins. With the two compared states relaxed and with the full k-points, this state lies 0.2 meV per magnetic atom below parallel spins. The atoms that count as magnetic here are half of the Pd and 5/7 of the Pt.", "The moments vanish in a run with spin–orbit coupling, so the magnetic order that is given may exist only without it."]}}